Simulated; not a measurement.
{"formula": "RbBr", "space_group": "Fm-3m", "property": "relaxed structure and ground state", "method": {"name": "LDA", "program": "dft", "in_general": "The crystal is relaxed with density functional theory in a plane-wave PAW code, using LDA, the local density approximation, with spin. DFT starts from a learned potential's guess (PET-MAD or PET-OMat) where that lies near the starting structure, and from the starting structure too where the guess goes far. A few collinear magnetic orders are tried wherever a moment survives, and the relaxation keeps the starting symmetry unless such an order lowers it. All this is at 0 K, for perfectly ordered crystals, without zero-point energy, spin–orbit coupling, a Hubbard U or long-range dispersion forces.", "caveats": ["Its PAW files were made for PBE, and in tests two programs' LDA formation energies typically differed by 0.01 eV per atom, and by 0.02 in oxides."]}, "structure": {"cell": {"a": 6.668}, "sites": [["Rb", "4a", 0, 0, 0], ["Br", "4b", 0.5, 0.5, 0.5]], "relaxed_in": "LDA", "starting_structure": "a measured one from the Crystallography Open Database", "before_relaxation": {"space_group": "Fm-3m", "cell": {"a": 6.877}, "sites": [["Rb", "4a", 0, 0, 0], ["Br", "4b", 0.5, 0.5, 0.5]]}}, "values": {"volume_Å3_per_atom": 37.06, "density_g_per_cm3": 3.7, "formation_energy_eV_per_atom": -1.764, "band_gap_eV": 4.16, "least_direct_gap_eV": 4.16, "magnetic_order": "none"}, "measured": ["Measured at an unlisted temperature: a = 6.877 Å (source paper unknown; COD 9009737). That cell is probably in the old kX units, and so may be 0.2% too short. The relaxed volume is 8.8% smaller.", "That cell is probably in kX units, and so 0.2% too short, which makes its volume 0.6% too small."], "notes_on_the_results": {"notes": ["Relaxed RbBr: space group Fm-3m, 2 atoms in the primitive cell, 37.06 Å³ per atom, 3.70 g/cm³", "Neighbours: Rb has 6 Br at 3.33 Å [RbBr₆ octahedron]. Br has 6 Rb at 3.33 Å.", "Formation energy: −1.764 eV per atom, from bcc Rb (space group Im-3m) and solid Br₂ (space group Cmce).", "Magnetism: no moments survive from a start with parallel spins.", "Band gap (LDA): 4.16 eV, direct, at Γ."]}, "run_times": {"this_calculation": ["LDA single point (2 atoms, 5×5×5 k-mesh, spin-polarised): 1 s on 4 vCPUs (Intel Xeon).", "LDA relaxation, 2 runs (2 atoms): 2 s (8×8×8 k-mesh, 2 steps) and 3 s (5×5×5 k-mesh, 6 steps) on 4 vCPUs (Intel Xeon).", "LDA single point with band energies, 2 runs (2 atoms, 5×5×5 k-mesh): 1 s (bands at 47 k-points) and 1 s (bands at 2 k-points) on 4 vCPUs (Intel Xeon).", "Together these used 32 vCPU-seconds."]}}